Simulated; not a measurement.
{"formula": "Rb2NaAgF6", "space_group": "Fm-3m", "property": "band gap", "method": {"name": "HSE06, without phonons or spin–orbit coupling", "program": "dft", "known_error": "We have no test on such magnets, and in our tests on 44 magnetic insulators of 3d metals HSE06 missed the measured gap by 0.7 eV on average."}, "notes": ["Whether the gap is direct is judged in the zone of the magnetic cell, which is twice as large as the crystal's primitive cell and folds its bands.", "The remaining notes are on the crystal's structure and ground state.", "r²SCAN can choose the wrong magnetic order, or give one to a crystal that really has none."], "values": {"band_gap_eV": 2.84, "gap_type": "indirect", "least_direct_gap_eV": 2.89}, "structure": {"cell": {"a": 8.616}, "sites": [["Rb", "8c", 0.25, 0.25, 0.25], ["Na", "4a", 0, 0, 0], ["Ag", "4b", 0.5, 0.5, 0.5], ["F", "24e", 0.2594, 0, 0]], "relaxed_in": "r²SCAN", "starting_structure": "a calculated one from the Alexandria database"}, "ground_state": {"method": "r²SCAN", "program": "dft", "energy_above_hull_meV_per_atom": 0, "band_gap_eV": 1.29, "magnetic_order": "antiferromagnetic"}, "run_times": {"this_property": ["HSE06 single point (20 atoms, 32 k-points, spin-polarised): 18 s on 16 vCPUs (AMD EPYC)."]}}